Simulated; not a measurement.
{"formula": "Ba4N2IBr", "space_group": "R-3m", "property": "electric field gradients and quadrupole couplings", "method": {"name": "r²SCAN+rVV10", "program": "dft", "known_error": "In our tests on 74 crystals, 83 quadrupole couplings of various elements lay typically 10% from the measured ones, and within 25% four times in five, though small ones can be far off."}, "notes": ["The gradients are for atoms at rest. Vzz is the tensor's principal value of largest size. A coupling is the size of eQVzz/h, for the isotope's tabulated quadrupole moment Q (Stone, IAEA, INDC(NDS)-0833, 2021). A site's number counts its element's sites in the structure's order.", "Spin–orbit coupling is left out, which can move the gradients at and beside I. In our tests it moved some heavy elements' by next to nothing, and Bi's in Bi₂Se₃ by over half.", "The remaining notes are on the crystal's structure and ground state.", "The gap in r²SCAN+rVV10 is typically 20 to 30% too narrow, by our tests."], "values": {"sites": {"Ba1": {"Vzz_1e21_V_per_m2": 0.8, "asymmetry": 0.0, "isotope": "137Ba", "quadrupole_coupling_size_MHz": 4.54, "highest_NQR_line_MHz": 2.27}, "Ba2": {"Vzz_1e21_V_per_m2": 0.26, "asymmetry": 0.0, "isotope": "137Ba", "quadrupole_coupling_size_MHz": 1.5, "highest_NQR_line_MHz": 0.752}, "N": {"Vzz_1e21_V_per_m2": 0.87, "asymmetry": 0.0, "isotope": "14N", "quadrupole_coupling_size_MHz": 0.432, "highest_NQR_line_MHz": 0.324}, "I": {"Vzz_1e21_V_per_m2": 14.3, "asymmetry": 0.0, "isotope": "127I", "quadrupole_coupling_size_MHz": 237, "highest_NQR_line_MHz": 71.2}, "Br": {"Vzz_1e21_V_per_m2": 4.39, "asymmetry": 0.0, "Vzz_axis": "along c", "isotope": "79Br", "quadrupole_coupling_size_MHz": 32.7, "highest_NQR_line_MHz": 16.4}}}, "structure": {"cell": {"a": 4.144, "c": 48.453}, "sites": [["Ba", "6c", 0, 0, 0.1159], ["Ba", "6c", 0, 0, 0.3893], ["N", "6c", 0, 0, 0.2473], ["I", "3a", 0, 0, 0], ["Br", "3b", 0, 0, 0.5]], "relaxed_in": "r²SCAN+rVV10", "starting_structure": "a calculated one, made by putting other elements into a structure from the Materials Project or the Crystallography Open Database and relaxing it with the learned potential PET-OMat"}, "ground_state": {"method": "r²SCAN+rVV10", "program": "dft", "energy_above_hull_meV_per_atom": 1, "magnetic_order": "none"}, "notes_on_the_results": {"notes": ["By Löwdin's projections, Br's p orbital along the axis of Vzz holds 1.77 electrons, and the two across it 1.82 each on average. These counts move charge from anions to cations, so they compare only between sites with like neighbours, and to about 0.03 electron. In our tests an imbalance of under 0.2 electron followed the gradient poorly."]}, "run_times": {"this_property": ["r²SCAN+rVV10 single point with electric field gradients (8 atoms, 196 k-points): 20 s on 4 vCPUs (Intel Xeon).", "r²SCAN+rVV10 single point (8 atoms, 196 k-points): 23 s on 4 vCPUs (Intel Xeon).", "Together these used 2.9 vCPU-minutes."]}}